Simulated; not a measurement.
{"material": "amorphous SiO₂/largely crystalline HfO₂ with an oxide layer of 75% B and 25% Ba", "family": "dipole layers between amorphous silica and largely crystalline hafnia", "design": {"dopant": "B", "codopant": "Ba", "share": 25}, "added_cations_1e14_per_cm2": {"B": 5.44, "Ba": 1.81}, "method": "Learned potentials made this structure. NEP89 quenched the two films, and PET-MAD relaxed them, and then, with every mass set to 25 u, melted the middle of the stack at 5000 K, held it at 3200 K for 4.5 ps, cooled it to 1400 K in 9 ps and then to 100 K, and relaxed it. r²SCAN at 500 eV (PAW, Γ point, dipole correction) then relaxed it for up to 12 steps, towards 0.12 eV/Å. Atoms tagged 0 stayed where the potentials put them, and those tagged 2 moved as one body. The undoped stacks' and crystalline oxides' values were calculated beforehand in the DFT code, with the same PAW files. A threshold shift is the vacuum step of a blank, which is the same stack with a layer of HfO₂, less this stack's.", "check_against_measurements": "This method missed its check: for six elements, differences between mean shifts were 0.32 V off, where 0.25 was allowed and predicting no change gives 0.44. That supports a large change's direction, and not its size. The other quantities are unchecked. No measured shift was compared for B. No measured shift was compared for Ba.", "limits": "There is no silicon channel, gate metal or fixed charge, and the layer was put at the interface by hand. The potentials have no explicit long-range electrostatics. PET-MAD's energies favour large dipoles more than r²SCAN's do, so it probably exaggerates differences between layers. The slab's free faces can set its gap. The melt's height is fixed by an assumed volume for each oxide, which the added thickness mostly repeats.", "note": "This is one small glass. Its step scatters from glass to glass by 0.6 to 1.2 V, depending on the layer, so only the mean of many is a prediction. A state's shares are as the DFT code divides it among the atoms, and another division would give other shares.", "zero_of_the_shifts": "The blank only adds HfO₂ to HfO₂, which should shift nothing, yet its vacuum step lies 0.26 ± 0.05 V from that of the stack with no layer, for an unknown cause. So the zero of these shifts is unsure by about that much, and those from the blank were mostly more negative than the measured ones.", "threshold_shift_of_all_cells_V": {"mean": -0.662, "standard_error": 0.083, "cells": 128, "mean_from_the_stack_with_no_layer": -0.397}, "r2SCAN": {"vacuum_step_hafnia_less_silica_eV": -0.607, "slab_gap_eV": 3.796, "highest_filled_state_shares": {"O": 0.92, "Si": 0.0, "Hf": 0.04, "B": 0.01, "Ba": 0.03}, "lowest_empty_state_shares": {"O": 0.39, "Si": 0.0, "Hf": 0.61, "B": 0.0, "Ba": 0.0}, "threshold_shift_V": -0.369, "largest_force_left_eV_per_angstrom": 0.116, "dopants": {"B": {"effective_coordination_number": 2.97, "oxygen_bond_angstrom": 1.371, "share_of_its_oxygens_on_Si": 0.12, "share_of_its_oxygens_on_Hf": 0.75}, "Ba": {"effective_coordination_number": 5.26, "oxygen_bond_angstrom": 2.674, "share_of_its_oxygens_on_Si": 0.0, "share_of_its_oxygens_on_Hf": 1.0}}, "Si_O_Si_bridges": 47, "oxygens_on_one_Si": 2, "O_O_bonds": 0}, "structure_from_the_learned_potentials": {"cell_angstrom": [10.5, 10.5, 29.0], "elements": "O O O O O O Si O Si Si Si O O O O O Si Si Si O O O O O O Si Si Si O O O Si O O O O Si O O O O Si O O O O Si Si O O Si Si O O Si O O O O O Si Si Si Si O O O Si O O O Si O O Hf O O Hf O Hf O O O Hf O Hf O O O O Hf O Hf Hf Hf Hf O O O O O O Hf O O O Hf O Hf O O O O Hf O O Hf Hf O O O Hf O O Hf O Hf O O O Hf Hf O O O Hf Hf O O O O Hf O O O B O O B O O O B O O O O B Ba B O B Ba", "tags": "1011100110110100010100100110001000010111100100001000111100111110010101012111221222212211122121112112112221111211222212122112211221112212211122211111111111111111111", "positions_angstrom": [[7.745, 2.635, 9.756], [5.072, 6.774, 6.464], [5.913, 5.749, 9.654], [7.957, 4.42, 11.672], [1.11, 8.162, 11.966], [7.881, 7.636, 6.127], [1.552, 8.604, 6.47], [5.824, 8.258, 10.8], [4.374, 5.273, 9.668], [4.148, 9.952, 6.302], [8.312, 0.177, 11.646], [3.72, 6.278, 10.767], [2.979, 3.093, 6.372], [3.56, 2.043, 12.325], [3.766, 5.393, 8.194], [9.77, 1.144, 8.559], [4.413, 2.364, 6.603], [5.795, 9.035, 12.232], [8.202, 1.289, 8.963], [4.192, 3.773, 10.271], [1.189, 4.68, 7.953], [5.832, 3.13, 6.295], [1.858, 0.115, 12.136], [2.469, 7.542, 7.334], [9.342, 5.638, 5.406], [0.822, 6.638, 11.551], [3.405, 0.492, 11.85], [9.357, 4.074, 5.853], [6.7, 7.83, 8.319], [0.802, 9.751, 7.333], [1.036, 6.564, 9.931], [0.252, 5.694, 8.814], [4.373, 0.968, 5.755], [9.897, 6.681, 7.814], [2.63, 5.498, 5.871], [8.024, 6.874, 10.44], [3.447, 0.871, 8.756], [8.42, 1.753, 12.086], [0.705, 9.829, 9.897], [6.023, 2.711, 11.842], [9.862, 6.151, 12.021], [7.42, 2.819, 6.575], [1.883, 1.278, 8.573], [10.081, 5.237, 16.335], [0.444, 3.66, 5.765], [4.423, 2.023, 8.191], [1.805, 4.212, 6.497], [0.62, 0.262, 8.573], [7.102, 9.96, 12.402], [3.784, 10.035, 7.895], [9.432, 7.019, 6.274], [6.34, 7.835, 6.741], [4.46, 9.933, 12.458], [9.66, 4.879, 9.719], [6.588, 7.224, 9.804], [1.805, 5.573, 12.292], [8.34, 2.939, 5.167], [7.462, 1.465, 7.508], [5.893, 7.976, 13.461], [3.759, 0.522, 10.278], [4.51, 3.229, 11.779], [8.825, 5.559, 10.934], [3.394, 5.835, 12.285], [3.541, 6.37, 6.919], [8.438, 3.956, 7.251], [7.936, 0.088, 10.032], [2.795, 9.296, 5.597], [7.542, 2.903, 11.337], [5.598, 9.187, 6.177], [9.726, 10.013, 12.002], [0.24, 7.899, 5.73], [0.715, 9.656, 11.501], [7.795, 3.13, 21.815], [3.532, 2.858, 17.835], [7.597, 6.806, 19.762], [4.881, 4.711, 17.201], [7.795, 10.131, 21.816], [3.956, 1.376, 22.312], [0.695, 6.131, 19.097], [1.291, 6.625, 23.407], [7.839, 1.378, 23.772], [10.323, 6.627, 22.013], [10.322, 3.127, 22.015], [7.679, 2.95, 19.768], [2.586, 4.876, 23.783], [1.292, 3.125, 23.408], [6.097, 5.865, 18.829], [1.299, 8.475, 19.762], [3.34, 4.858, 20.112], [7.838, 4.878, 23.77], [6.546, 3.125, 23.402], [1.225, 10.136, 17.843], [9.209, 4.876, 22.3], [10.334, 1.396, 18.44], [2.915, 6.642, 15.797], [2.573, 10.095, 19.573], [0.145, 1.376, 23.828], [8.836, 3.008, 18.168], [9.032, 8.361, 20.217], [5.399, 1.375, 23.833], [3.944, 10.359, 18.113], [3.741, 8.38, 20.183], [1.292, 10.125, 23.408], [0.144, 4.877, 23.829], [2.545, 6.629, 21.826], [6.553, 8.488, 19.579], [9.895, 4.862, 18.284], [5.9, 3.509, 18.955], [2.491, 3.022, 19.676], [10.321, 10.125, 22.017], [9.269, 10.047, 18.324], [1.319, 1.262, 19.821], [5.07, 10.126, 22.02], [6.545, 6.624, 23.401], [2.586, 1.379, 23.784], [5.398, 8.374, 23.833], [2.546, 6.751, 19.662], [9.209, 1.376, 22.3], [9.044, 1.377, 20.16], [2.544, 3.13, 21.825], [7.796, 6.629, 21.815], [1.524, 10.052, 15.824], [2.854, 8.6, 15.559], [2.586, 8.378, 23.782], [3.958, 8.375, 22.31], [2.896, 4.425, 16.061], [7.714, 10.084, 19.63], [5.398, 4.875, 23.833], [7.838, 8.377, 23.77], [6.506, 1.25, 19.822], [10.309, 8.253, 18.464], [5.12, 1.435, 18.311], [0.144, 8.374, 23.83], [5.07, 3.125, 22.02], [4.205, 4.505, 12.741], [6.546, 10.124, 23.402], [9.209, 8.375, 22.3], [6.106, 1.834, 16.551], [3.81, 1.477, 20.137], [10.113, 10.022, 15.064], [5.07, 6.625, 22.018], [3.956, 4.875, 22.312], [2.544, 10.132, 21.826], [8.665, 4.842, 20.101], [8.049, 0.601, 15.73], [7.026, 0.844, 16.605], [4.949, 6.736, 15.277], [0.834, 3.383, 18.551], [5.619, 4.705, 18.341], [3.718, 6.989, 13.351], [3.104, 6.828, 17.751], [10.207, 1.443, 16.389], [0.269, 6.361, 15.921], [0.317, 7.56, 16.612], [1.169, 6.185, 14.904], [8.799, 6.755, 18.201], [2.304, 1.108, 15.157], [3.747, 3.961, 16.983], [1.114, 3.172, 14.709], [9.429, 0.485, 15.719], [6.765, 10.465, 17.684], [4.921, 7.232, 14.045], [5.315, 8.297, 17.36]]}, "structure_after_r2SCAN": {"cell_angstrom": [10.5, 10.5, 29.0], "elements": "O O O O O O Si O Si Si Si O O O O O Si Si Si O O O O O O Si Si Si O O O Si O O O O Si O O O O Si O O O O Si Si O O Si Si O O Si O O O O O Si Si Si Si O O O Si O O O Si O O Hf O O Hf O Hf O O O Hf O Hf O O O O Hf O Hf Hf Hf Hf O O O O O O Hf O O O Hf O Hf O O O O Hf O O Hf Hf O O O Hf O O Hf O Hf O O O Hf Hf O O O Hf Hf O O O O Hf O O O B O O B O O O B O O O O B Ba B O B Ba", "tags": "1011100110110100010100100110001000010111100100001000111100111110010101012111221222212211122121112112112221111211222212122112211221112212211122211111111111111111111", "positions_angstrom": [[7.734, 2.636, 9.743], [5.072, 6.774, 6.464], [5.898, 5.758, 9.655], [7.978, 4.42, 11.668], [1.12, 8.168, 11.937], [7.881, 7.636, 6.127], [1.552, 8.604, 6.47], [5.861, 8.259, 10.811], [4.351, 5.296, 9.698], [4.148, 9.952, 6.302], [8.346, 0.184, 11.64], [3.731, 6.296, 10.824], [2.979, 3.093, 6.372], [3.59, 2.038, 12.323], [3.766, 5.393, 8.194], [9.77, 1.144, 8.559], [4.413, 2.364, 6.603], [5.847, 9.032, 12.249], [8.202, 1.289, 8.963], [4.163, 3.794, 10.294], [1.189, 4.68, 7.953], [5.832, 3.13, 6.295], [1.912, 0.104, 12.125], [2.469, 7.542, 7.334], [9.342, 5.638, 5.406], [0.861, 6.634, 11.565], [3.452, 0.495, 11.843], [9.357, 4.074, 5.853], [6.7, 7.83, 8.319], [0.802, 9.751, 7.333], [1.073, 6.512, 9.942], [0.252, 5.694, 8.814], [4.373, 0.968, 5.755], [9.897, 6.681, 7.814], [2.63, 5.498, 5.871], [8.043, 6.861, 10.422], [3.447, 0.871, 8.756], [8.415, 1.759, 12.059], [0.717, 9.833, 9.894], [6.022, 2.742, 11.824], [9.896, 6.135, 12.0], [7.42, 2.819, 6.575], [1.883, 1.278, 8.573], [10.356, 5.579, 16.748], [0.444, 3.66, 5.765], [4.423, 2.023, 8.191], [1.805, 4.212, 6.497], [0.62, 0.262, 8.573], [7.161, 9.946, 12.405], [3.784, 10.035, 7.895], [9.432, 7.019, 6.274], [6.34, 7.835, 6.741], [4.514, 9.941, 12.444], [9.659, 4.869, 9.698], [6.599, 7.22, 9.809], [1.848, 5.644, 12.396], [8.34, 2.939, 5.167], [7.462, 1.465, 7.508], [5.96, 8.001, 13.489], [3.788, 0.523, 10.267], [4.505, 3.254, 11.804], [8.845, 5.552, 10.926], [3.445, 5.893, 12.374], [3.541, 6.37, 6.919], [8.438, 3.956, 7.251], [7.959, 0.082, 10.027], [2.795, 9.296, 5.597], [7.538, 2.912, 11.328], [5.598, 9.187, 6.177], [9.771, 10.049, 12.016], [0.24, 7.899, 5.73], [0.749, 9.67, 11.501], [8.209, 3.571, 22.221], [3.926, 3.335, 18.243], [8.022, 7.258, 20.153], [5.238, 5.213, 17.59], [8.208, 10.572, 22.222], [4.37, 1.817, 22.718], [1.139, 6.552, 19.517], [1.704, 7.066, 23.813], [8.252, 1.819, 24.178], [10.736, 7.068, 22.42], [10.736, 3.568, 22.422], [8.074, 3.388, 20.174], [2.999, 5.317, 24.19], [1.705, 3.566, 23.814], [6.562, 6.309, 19.166], [1.709, 8.907, 20.206], [3.774, 5.299, 20.504], [8.252, 5.319, 24.176], [6.959, 3.566, 23.808], [1.648, 10.511, 18.238], [9.622, 5.317, 22.706], [10.738, 1.835, 18.875], [3.01, 7.202, 16.243], [3.01, 10.512, 19.962], [0.558, 1.817, 24.234], [9.245, 3.438, 18.59], [9.454, 8.803, 20.612], [5.812, 1.816, 24.239], [4.378, 10.777, 18.49], [4.165, 8.827, 20.599], [1.705, 10.566, 23.814], [0.558, 5.318, 24.236], [2.958, 7.07, 22.232], [6.976, 8.922, 19.897], [10.303, 5.3, 18.735], [6.336, 3.957, 19.287], [2.906, 3.46, 20.09], [10.735, 10.566, 22.423], [9.683, 10.474, 18.718], [1.748, 1.678, 20.203], [5.483, 10.567, 22.426], [6.959, 7.066, 23.807], [2.999, 1.82, 24.191], [5.812, 8.816, 24.239], [2.986, 7.194, 20.07], [9.622, 1.817, 22.706], [9.45, 1.814, 20.565], [2.957, 3.571, 22.231], [8.21, 7.071, 22.221], [1.872, 10.616, 16.188], [3.079, 9.108, 15.775], [3.0, 8.819, 24.188], [4.371, 8.816, 22.717], [3.135, 4.983, 16.619], [8.119, 10.52, 20.011], [5.812, 5.316, 24.239], [8.251, 8.818, 24.176], [6.911, 1.691, 20.208], [10.766, 8.691, 18.879], [5.517, 1.878, 18.694], [0.558, 8.816, 24.236], [5.483, 3.567, 22.426], [4.217, 4.521, 12.781], [6.959, 10.566, 23.808], [9.623, 8.817, 22.706], [6.441, 2.267, 16.889], [4.224, 1.916, 20.523], [10.46, 10.466, 15.435], [5.483, 7.066, 22.425], [4.37, 5.316, 22.718], [2.957, 10.573, 22.232], [9.074, 5.288, 20.499], [8.436, 1.107, 16.108], [7.396, 1.312, 16.972], [4.947, 7.15, 15.481], [1.229, 3.817, 19.002], [6.039, 5.16, 18.689], [3.812, 7.022, 13.434], [3.5, 7.453, 18.155], [10.626, 1.837, 16.812], [0.558, 6.663, 16.289], [0.846, 7.805, 17.047], [1.367, 6.514, 15.198], [9.244, 7.211, 18.603], [2.655, 1.642, 15.478], [4.078, 4.486, 17.431], [1.408, 3.711, 15.165], [9.802, 0.932, 16.115], [7.172, 10.933, 18.057], [4.949, 7.382, 14.171], [5.762, 8.688, 17.606]]}, "run_times": ["melt and quench of 2 cells with the learned potential PET-MAD, 64 runs (163 atoms): 2,264 to 5,945 s each on 4 vCPUs (AMD EPYC, Intel Xeon).", "r²SCAN relaxation, 128 runs (163 atoms): 100 to 1,123 s each on 16 vCPUs (AMD EPYC, Intel Xeon).", "HSE06 single point, 4 runs (163 atoms): 363 to 443 s each on 16 vCPUs (AMD EPYC)."]}